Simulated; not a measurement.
{"formula": "ZnS2", "space_group": "Pa-3", "property": "the gap's shift by zero-point motion and by warming, and its slope", "method": {"name": "the gap with temperature, starting from the crystal as relaxed in r²SCAN", "program": "VASP 6.6.1; our DFT code; the learned potential PET-OMAD; the learned potential PET-MAD", "settings": {"functional": "r2SCAN"}, "run_in": "r²SCAN", "by_quantity": ["band gap: r²SCAN's gap plus its shift to 300 K, by r²SCAN's harmonic phonons, and in part a learned potential's expansion of a structure that it relaxed and DFT didn't", "slope of the gap with temperature, zero-point shift of the gap: r²SCAN's harmonic phonons, and in part a learned potential's expansion of a structure that it relaxed and DFT didn't"], "in_general": "Second-order perturbation theory (Allen, Heine and Cardona, non-adiabatic) shifts the ground state's band edges by PBEsol's or r²SCAN's harmonic phonons, corrected for long polar waves. Thermal expansion comes from a learned potential, which relaxes the crystal itself, and its effect from the ground state's method. Anharmonicity, spin–orbit coupling and excitons are omitted. PBE's zero-point shifts mostly lie within 25% of measured ones (Miglio and others, 2020), and slopes are usually too gentle. A run that names no functional takes r²SCAN where the tool allows that for the crystal, and otherwise PBEsol. In our tests on 15 crystals, r²SCAN's zero-point shifts were 40% over measured ones at the median. PBEsol's shifts are ABINIT's or Quantum ESPRESSO 7.5's, with our own pseudopotentials. r²SCAN's are VASP's, from displaced supercells. Our scripts join the sums and work out α, the expansion, supercells' force constants and, outside ABINIT, the longest waves."}, "caution": "Some of these results are doubtful; see the notes after them.", "structure": {"cell": {"a": 5.949}, "sites": [["Zn", "4a", 0, 0, 0], ["S", "8c", 0.3994, 0.3994, 0.3994]], "relaxed_in": "r²SCAN", "starting_structure": "a calculated one from the Materials Project"}, "values": {"zero-point_shift_of_the_gap_with_r²SCAN's_phonons_in_meV": -174, "shift_of_the_gap_at_300_K_from_the_static_crystal's_with_r²SCAN's_phonons_in_meV": -267, "change_of_the_gap_with_temperature_near_300_K_with_r²SCAN's_phonons_in_meV/K": -0.554, "change_of_the_gap_with_temperature_near_300_K_at_a_fixed_lattice_with_r²SCAN's_phonons_in_meV/K": -0.536, "zero-point_shift_of_the_gap_at_a_fixed_lattice_with_r²SCAN's_phonons_in_meV": -172, "shift_of_the_gap_at_300_K_at_a_fixed_lattice_with_r²SCAN's_phonons_in_meV": -263, "band_gap_at_300_K_with_r²SCAN's_phonons_in_eV": 1.54, "Fröhlich_coupling_α_of_the_more_strongly_coupled_carrier_with_r²SCAN's_phonons": 1.3}, "notes_on_the_results": {"notes": ["The gap with temperature, by the non-adiabatic theory of Allen, Heine and Cardona in VASP, with r²SCAN's electrons and harmonic phonons in the ground state's own cell. Between the ground state's band edges this calculation has a gap of 1.84 eV.", "At a fixed lattice, zero-point motion moves the valence edge (at Γ) by +36 meV and the conduction edge (at a point near k = (0.23, 0.23, 0.23)) by −136, and so the gap by −172. At 300 K these are +37, −226 and −263 meV.", "For comparison, the long-range field of polar phonons alone would bind a hole by 36 meV (α = 1.3, with ⟨√m⟩² = 0.67 electron masses), and an electron by 32 meV (α = 1.1, with ⟨√m⟩² = 0.53 electron masses). That is Fröhlich's αħω, with ε∞ = 7.5, ε₀ = 16.1 and a mean polar phonon of 29 meV. The Born charges and ε∞ are by perturbation theory in our DFT code, with r²SCAN.", "The phonons' mean energy is 27 meV. The atoms' root mean square displacements along one axis at 0 and 300 K are, in pm: S 4.9 and 8.3; Zn 5.1 and 11.2.", "The thermal expansion is by the quasi-harmonic approximation to first order, in the learned potential PET-OMAD, on a structure that the potential relaxed and DFT didn't. Put on the ground state's own cell, it changes the volume by +0.54% at 0 K and +1.24% at 300 K. In r²SCAN that moves the gap by −2 and −4 meV, with a slope of −0.017 meV/K near 300 K. A second learned potential, PET-MAD, gives its own expansion, likewise of a structure that it relaxed, by which the gap in r²SCAN moves by −2 and −6 meV, with a slope of −0.022 meV/K. Such potentials' expansions are typically 10 to 20% off measurement.", "In all, the gap lies −174 meV from the static crystal's at 0 K, and −267 meV at 300 K. Near 300 K it changes by −0.554 meV/K: −0.536 by vibrations and −0.017 by expansion. With r²SCAN's static gap of 1.81 eV, that leaves 1.54 eV at 300 K.", "The phonons were calculated in one supercell, of 48 atoms and with one wave vector for its electrons, and interpolated to a mesh of 12×12×12, with a correction for longer polar waves. Halving that mesh moves the shifts at 0 and 300 K by 69 and 57 meV, and the slope by 0.09 meV/K, so they are rough. The sum's broadening, of 20 meV, makes the polar phonons' part of the slope a tenth or two too steep. The conduction edge's shift was taken 0.12 Å⁻¹ from it, at the nearest point that the sums' meshes hold, which makes it less sure."], "on_the_method": {"caveats": ["The phonons were calculated in one supercell, of 48 atoms and with one wave vector for its electrons, and interpolated to a mesh of 12×12×12, with a correction for longer polar waves. Halving that mesh moves the shifts at 0 and 300 K by 69 and 57 meV, and the slope by 0.09 meV/K, so they are rough.", "A second learned potential, PET-MAD, gives its own expansion, likewise of a structure that it relaxed, by which the gap in r²SCAN moves by −2 and −6 meV, with a slope of −0.022 meV/K. Such potentials' expansions are typically 10 to 20% off measurement."]}}, "run_times": {"this_calculation": ["Our DFT code, r²SCAN single point, 8 runs (12 atoms): from 4 s (5×5×5 k-mesh) to 8 s (250 k-points) on 4 vCPUs (AMD EPYC), summing to 47 s.", "Our DFT code, r²SCAN DFPT permittivity and Born charges with their ground state (12 atoms, 5×5×5 k-mesh, further k-points of its own for the field's response): 14 s on 16 vCPUs (AMD EPYC).", "The learned potential PET-OMAD, relaxation, and quasi-harmonic phonons in supercells (12-atom unit cell): 2.0 min on 4 vCPUs (AMD EPYC).", "Our DFT code, r²SCAN single point with band energies, 8 runs (12 atoms, 54 k-points): from 5 s to 7 s (both of those: bands at 32 k-points) on 4 vCPUs (AMD EPYC), summing to 49 s.", "The learned potential PET-MAD, relaxation, and quasi-harmonic phonons in supercells (12-atom unit cell): 2.0 min on 4 vCPUs (AMD EPYC)."]}}